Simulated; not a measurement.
{"formula": "As2O5", "space_group": "P2_12_12_1", "property": "relaxed structure and ground state", "method": {"name": "BEEF-vdW", "program": "VASP 6.6.1", "in_general": "The crystal is relaxed with density functional theory in VASP, a plane-wave PAW code, using BEEF-vdW, a nonlocal van der Waals functional that was trained on molecules, solids and surfaces, with spin. DFT starts from a learned potential's guess (PET-MAD or PET-OMat) where that lies near the starting structure, and from the starting structure too where the guess goes far. A few collinear magnetic orders are tried wherever a moment survives, and the relaxation keeps the starting symmetry unless such an order lowers it. All this is at 0 K, for perfectly ordered crystals, without zero-point energy, spin–orbit coupling or a Hubbard U. VASP gives the energies, forces and stresses, and our own optimiser moves the atoms and the cell, with the stress corrected for the finite cutoff."}, "structure": {"cell": {"a": 4.722, "b": 8.631, "c": 8.798}, "sites": [["As", "4a", 0.1175, 0.0326, 0.2833], ["As", "4a", 0.124, 0.653, 0.9028], ["O", "4a", 0.0477, 0.0041, 0.4739], ["O", "4a", 0.0964, 0.316, 0.5429], ["O", "4a", 0.1351, 0.1071, 0.7567], ["O", "4a", 0.1703, 0.521, 0.3329], ["O", "4a", 0.2097, 0.2232, 0.2515]], "relaxed_in": "BEEF-vdW", "starting_structure": "a measured one from the Crystallography Open Database", "before_relaxation": {"space_group": "P2_12_12_1", "cell": {"a": 4.626, "b": 8.45, "c": 8.646}, "sites": [["As", "4a", 0.116, 0.0326, 0.2836], ["As", "4a", 0.1216, 0.6525, 0.9015], ["O", "4a", 0.05, 0.0061, 0.4743], ["O", "4a", 0.0951, 0.3166, 0.5403], ["O", "4a", 0.1329, 0.1061, 0.7547], ["O", "4a", 0.1683, 0.5155, 0.3324], ["O", "4a", 0.2112, 0.2257, 0.251]]}}, "values": {"volume_Å3_per_atom": 12.8, "density_g_per_cm3": 4.26, "formation_energy_eV_per_atom": -1.01, "band_gap_eV": 1.56, "least_direct_gap_eV": 1.56, "magnetic_order": "none"}, "measured": ["Measured at an unlisted temperature: a = 4.626 Å, b = 8.450 Å and c = 8.646 Å (Jansen, Angewandte Chemie, 1977; COD 9012846). The relaxed volume is 6.1% larger. In the measured cell, the relaxed fractional coordinates put every atom within 0.05 Å of its measured place."], "notes_on_the_results": {"notes": ["Relaxed As₂O₅: space group P2_12_12_1, 28 atoms in the primitive cell, 12.80 Å³ per atom, 4.26 g/cm³", "Neighbours: As1 has 4 O at 1.69 to 1.73 Å [AsO₄ tetrahedron, angles 99 to 119°]. As2 has 6 O at 1.81 to 1.90 Å [AsO₆ octahedron, angles 82 to 98°]. O1, O2, O4 and O5 have 2 As at 1.70 to 1.89 Å (122 to 135° apart). O3 has 2 As at 1.69 and 1.90 Å (134° apart).", "Formation energy: −1.010 eV per atom, from grey As (space group R-3m) and O₂ molecules.", "Magnetism: no moments survive from a start with parallel spins.", "Band gap (BEEF-vdW): 1.56 eV, direct, at Γ."]}, "run_times": {"this_calculation": ["VASP, BEEF-vdW single point, 2 runs (28 atoms): 2.4 min (60 k-points) and 2.5 min (16 k-points, spin-polarised, light settings) on 32 vCPUs (AMD EPYC).", "The learned potential PET-OMat, finite-difference Hessian to precondition DFT's relaxation (28 atoms): 17 s on 4 vCPUs (AMD EPYC).", "VASP, BEEF-vdW relaxation (28 atoms, 16 k-points, 5 steps): 4.6 min on 32 vCPUs (AMD EPYC).", "VASP, BEEF-vdW single point with band energies (28 atoms, 24 k-points, bands at 56 k-points): 3.3 min on 32 vCPUs (Intel Xeon).", "Together these used 6.9 vCPU-hours."]}}